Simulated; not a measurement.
{"formula": "BaSnTeO6", "space_group": "P312", "property": "band gap", "method": {"name": "HSE06, without phonons or spin–orbit coupling, but for the values that name the coupling", "program": "dft"}, "notes": ["HSE06's band edges were sought on its k-mesh, at points where the ground state's bands lie at or near their edges, and where its own levels pointed to a narrower gap. So a place that symmetry doesn't fix is usually taken from those bands, and is only rough.", "The change that spin–orbit coupling makes to the gap is from HSE06 made self-consistent with it.", "Coordinates of k are in the reciprocal axes of the conventional cell."], "values": {"band_gap_eV": 4.58, "gap_type": "indirect", "valence_top_at": "near k = (0.13, 0.13, 0.08)", "conduction_bottom_at": "Γ", "least_direct_gap_eV": 4.65, "least_direct_gap_at": "Γ", "band_gap_with_spin_orbit_eV": 4.56, "least_direct_gap_with_spin_orbit_eV": 4.63}, "structure": {"cell": {"a": 5.352, "c": 5.778}, "sites": [["Ba", "1a", 0, 0, 0], ["Sn", "1d", "1/3", "2/3", 0.5], ["Te", "1f", "2/3", "1/3", 0.5], ["O", "6l", 0.3922, 0.0184, 0.6927]], "relaxed_in": "r²SCAN", "starting_structure": "a calculated one, made by putting other elements into a structure from the Materials Project or the Crystallography Open Database and relaxing it with the learned potential PET-OMat"}, "ground_state": {"method": "r²SCAN", "program": "dft", "energy_above_hull_meV_per_atom": 0, "band_gap_eV": 3.52, "band_gap_with_spin_orbit_eV": 3.51, "magnetic_order": "none"}, "notes_on_the_results": {"on_the_method": {"known_error": "In our tests on crystals other than halides to which it gave 4 to 6 eV, HSE06 missed 14 measured band gaps by 0.4 eV on average, nearly always too narrow, and 28 edges of absorption by as much, either way."}}, "run_times": {"this_property": ["HSE06 single point with band energies, 2 runs (9 atoms): 10 s (3×3×3 k-mesh, bands at 1 k-point) and 16 s (4×4×4 k-mesh, bands at 2 k-points) on 16 vCPUs (AMD EPYC).", "HSE06+SOC single point with band energies (9 atoms, 3×3×3 k-mesh, bands at 1 k-point): 59 s on 16 vCPUs (AMD EPYC).", "Together these used 23 vCPU-minutes."]}}